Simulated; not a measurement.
{"subject": "A step of wet etching: the Ge–O bond of GeCl₃–OGeH₃, attacked in water by H₃PO₄, with 3 further water molecules", "context": "The cluster is a free molecule that stands for one site of GeO₂, with no lattice to hold it. The etchant is met in hot phosphoric acid. Clusters and etchants are crossed systematically, so this needn't be a workable etch, and one step's rate isn't a film's etch rate.", "cluster_smiles": "[Cl][Ge:1]([Cl])([Cl])[O:2][GeH3]", "etchant_smiles": "[OH:3]P(O)(O)=O", "numbered_atoms": "1 is the centre, 2 leaves it, and 3 or an atom like it attacks. Protons on N, O, S and halogens are free to move, so the names are of the starting forms.", "total_charge": 0, "method": {"search": "A learned potential (OrbMol-v2), with a correction for the solvent that we fitted to DFT, searched at random for the complexes, intermediates and saddles, with protons passing directly or by way of the other molecules. It kept only paths on which the named etchant breaks the named bond, though a water may bind the centre too, and which leave the cluster's other bonds whole. So an attack by another of the molecules, on another bond or on a capping group may be faster. Most of that search ran on a quicker network that we taught to copy the potential, which then refined the lowest. All structures are closed shells, so no path by way of radicals, or of the solid's own electrons and holes, was searched.", "structures_and_vibrations": "B3LYP-D4 in PySCF, in a C-PCM continuum of water with SMD's radii (but at least 2 Å for metals), then converged the lowest candidates, followed each saddle downhill to both its ends by relaxations in short steps, and gave the vibrations, by differences of its forces. Its basis is def2-SVP on H to F, and def2-TZVP on heavier atoms without the main groups' f functions, with diffuse functions on N, chalcogens and halogens. Every structure, vibration and energy here is from DFT or beyond. ", "energies": "Final energies are single points by PySCF, in the def2-TZVPD basis with density fitting, in SMD's continuum of water at 25 °C, with SMD18's radii for Br and I and at least 2 Å for each metal. Elements past Kr have def2's scalar-relativistic core potentials, and there is no other relativity, no spin–orbit coupling and no counterpoise correction. The second continuum is C-PCM, with 1.2 times the van der Waals radii (1.32 Å for H, and at least 2.4 Å for metals) and no surface tensions. The values in a vacuum are on the same structures. There most ions with two or more negative charges don't bind their last electrons, which only the basis holds in. CCSD(T) is a composite estimate of its basis limit in a vacuum, with ωB97M-V's solvation energy added: Hartree–Fock in quadruple zeta, MP2's correlation extrapolated from triple and quadruple zeta (both by PySCF), and Psi4's DLPNO-CCSD(T) less its local MP2 in triple zeta, with its normal cut-offs, but for a tight one on pairs and looser ones on triples. The bases are jun-cc-pV(n+d)Z for H, B to F and Al to Cl, cc-pwCVnZ for the d block, and aug-cc-pwCVnZ less its highest diffuse shell for the heavier p block, with core potentials from Cu on. The d block's outer cores and the heavier p block's d shells are correlated, and other cores are frozen. On 14 small reactions of ours, the local approximation was 0.014 eV (0.6% of their mean size) from canonical CCSD(T) on average, and at most 0.04 eV (3%), and bound every complex a little too weakly.", "charges_and_bond_orders": "Charges, Wiberg's bond orders (both in intrinsic atomic orbitals) and frontier levels are ωB97M-V's in SMD. Atoms are numbered by their lines in that point's own structure, and angles are in degrees.", "free_energies": "A free energy adds to each method's energy the zero-point and thermal terms of a rigid rotor and harmonic oscillator, with Grimme's free-rotor entropy for soft modes, at 1 mol/L. Each state is the lowest arrangement that was found for it, with no symmetry number or entropy of conformers, so values are for one bond. Changes of conformer and of hydrogen bonds, the moves of protons away from an intermediate's centre or within the reactants' and products' complexes, and a metal's uptake of water are all taken to be fast.", "barriers_and_rates": "The barrier is the largest rise in free energy along the path, from the separate reactants, their complex, or any intermediate that is reached before that rise's top. B3LYP-D4, with estimated thermal terms, judges which minima off the path are so reached. But where such a minimum seemed deep enough to raise the barrier, and its way in lay within about 30 kJ/mol of that top, ωB97M-V at 25 °C settles it for all methods. Every method's barrier is along the path that is lowest by ωB97M-V, which needn't be its own lowest. Rates are Eyring's, with no tunnelling or recrossing. The continuum is that of pure water at 25 °C at every temperature, which is a rough stand-in for a hot or concentrated bath, and its own entropy is counted in the energy. Bringing molecules together costs a gas's entropy here, so a barrier from the separate reactants probably grows too fast with temperature, by roughly 15 kJ/mol in 100 K, and these rates give no reliable activation energy."}, "known_errors": "These calculations missed their check against measurements, in every method. On 31 measured rates of molecules in water, ωB97M-V's barriers are 13 kJ/mol (17%) off on average, which is over a hundredfold in rate. It orders 49 of 53 clearly different pairs of molecules' rates rightly, but its differences are about as far off as the measured ones are large. Against 19 etch rates of Si, Ge and their compounds, each taken as one site's barrier, it's 27 kJ/mol (30%) off, and orders only 16 of 21 clear pairs rightly, so it doesn't predict selectivities. Its 22 activation energies are 30 kJ/mol (51%) too low on average. No molecule tested an oxidation, fluoride's attack on Si, or any bond of Si or Ge but Si–O, and nothing tested HfO₂, ZrO₂, a low-k film or any III–V compound but AlN. In our own tests, three new searches in place of the one, with an earlier and less thorough way of following them up, moved 102 barriers by 4 kJ/mol (6%) on average, 13 of them by over 10, and by at most 26. Converging and vibrating the structures again in a triple-zeta basis on every atom moved 21 smaller cases' barriers by 1.2 kJ/mol (1.4%) on average, and by at most 4. The forces leave out the grid's response. Adding it, on a finer grid, moved 34 structures' free energies by 0.3 kJ/mol on average (0.4% of a typical barrier), and by at most 3.", "separate_reactants": {"about": "The zero of every level is the cluster alone at 1 mol/L, and the etchant together with its waters at 1 mol/L, each in the continuum.", "cluster": {"centre": "Ge2", "centre's_charge": 1.26, "centre's_neighbours": [{"atoms": "Ge2–O5", "group": "O(Ge), which leaves", "length_ang": 1.733, "bond_order": 0.86, "charge": -0.91, "hydrogen_bonds_accepted": 0}, {"atoms": "Ge2–Cl1", "group": "Cl", "length_ang": 2.152, "bond_order": 0.88, "charge": -0.29, "hydrogen_bonds_accepted": 0, "angle_from_the_leaving_atom": 108}, {"atoms": "Ge2–Cl3", "group": "Cl", "length_ang": 2.159, "bond_order": 0.86, "charge": -0.3, "hydrogen_bonds_accepted": 0, "angle_from_the_leaving_atom": 112}, {"atoms": "Ge2–Cl4", "group": "Cl", "length_ang": 2.159, "bond_order": 0.86, "charge": -0.3, "hydrogen_bonds_accepted": 0, "angle_from_the_leaving_atom": 112}], "highest_filled_eV": -11.181, "lowest_empty_eV": -0.117}, "etchant_with_its_waters": {"molecules": "H₃PO₄ + 3 H₂O", "highest_filled_eV": -11.023, "imaginary_modes_counted_as_real_per_cm": ["14i"]}}, "mechanism": "associative: the centre takes a new group, and the bond breaks afterwards", "lowest_path_found": [{"point": "the reactants' complex", "molecules": "Ge₂H₃OCl₃ + H₃PO₄ + 3 H₂O", "free_energy_at_25_C_kJ_per_mol": {"ωB97M-V": 34.3, "PBE0-D3(BJ)": 30.0, "r²SCAN-D4": 30.6, "LC-ωPBE-D3(BJ)": 34.4, "ωB97M-V in C-PCM": 45.1}, "energy_without_thermal_terms_by_ωB97M-V_kJ_per_mol": -37.5, "centre": "Ge2", "centre's_charge": 1.25, "centre's_neighbours": [{"atoms": "Ge2–O5", "group": "O(Ge), which leaves", "length_ang": 1.753, "bond_order": 0.81, "charge": -0.88, "hydrogen_bonds_accepted": 2}, {"atoms": "Ge2–Cl1", "group": "Cl", "length_ang": 2.153, "bond_order": 0.88, "charge": -0.29, "hydrogen_bonds_accepted": 0, "angle_from_the_leaving_atom": 111}, {"atoms": "Ge2–Cl3", "group": "Cl", "length_ang": 2.142, "bond_order": 0.91, "charge": -0.27, "hydrogen_bonds_accepted": 0, "angle_from_the_leaving_atom": 109}, {"atoms": "Ge2–Cl4", "group": "Cl", "length_ang": 2.152, "bond_order": 0.88, "charge": -0.29, "hydrogen_bonds_accepted": 0, "angle_from_the_leaving_atom": 111}], "imaginary_modes_counted_as_real_per_cm": ["19i"]}, {"point": "saddle 1", "what": "Between the two ends of its descents, Ge2–O11 forms.", "unstable_mode_per_cm": "86i", "that_mode_mostly_changes": ["Ge2–O11"], "free_energy_at_25_C_kJ_per_mol": {"ωB97M-V": 41.2, "PBE0-D3(BJ)": 41.8, "r²SCAN-D4": 38.8, "LC-ωPBE-D3(BJ)": 44.1, "ωB97M-V in C-PCM": 34.2}, "energy_without_thermal_terms_by_ωB97M-V_kJ_per_mol": -28.1, "centre": "Ge2", "centre's_charge": 1.24, "centre's_neighbours": [{"atoms": "Ge2–O5", "group": "O(Ge), which leaves", "length_ang": 1.758, "bond_order": 0.79, "charge": -0.89, "hydrogen_bonds_accepted": 1}, {"atoms": "Ge2–Cl1", "group": "Cl", "length_ang": 2.221, "bond_order": 0.76, "charge": -0.38, "hydrogen_bonds_accepted": 0, "angle_from_the_leaving_atom": 100}, {"atoms": "Ge2–Cl3", "group": "Cl", "length_ang": 2.157, "bond_order": 0.89, "charge": -0.28, "hydrogen_bonds_accepted": 0, "angle_from_the_leaving_atom": 116}, {"atoms": "Ge2–Cl4", "group": "Cl", "length_ang": 2.163, "bond_order": 0.86, "charge": -0.29, "hydrogen_bonds_accepted": 0, "angle_from_the_leaving_atom": 120}, {"atoms": "Ge2–O11", "group": "O(P)", "length_ang": 2.491, "bond_order": 0.16, "charge": -1.0, "hydrogen_bonds_accepted": 1, "angle_from_the_leaving_atom": 81}]}, {"point": "intermediate 1", "what": "an adduct", "molecules": "Ge₂H₆PO₅Cl₃ + 3 H₂O", "free_energy_at_25_C_kJ_per_mol": {"ωB97M-V": 25.4, "PBE0-D3(BJ)": 25.0, "r²SCAN-D4": 19.9, "LC-ωPBE-D3(BJ)": 27.0, "ωB97M-V in C-PCM": 18.1}, "energy_without_thermal_terms_by_ωB97M-V_kJ_per_mol": -43.2, "centre": "Ge2", "centre's_charge": 1.27, "centre's_neighbours": [{"atoms": "Ge2–O5", "group": "O(Ge), which leaves", "length_ang": 1.776, "bond_order": 0.75, "charge": -0.9, "hydrogen_bonds_accepted": 1}, {"atoms": "Ge2–Cl1", "group": "Cl", "length_ang": 2.205, "bond_order": 0.8, "charge": -0.34, "hydrogen_bonds_accepted": 0, "angle_from_the_leaving_atom": 124}, {"atoms": "Ge2–Cl3", "group": "Cl", "length_ang": 2.324, "bond_order": 0.63, "charge": -0.47, "hydrogen_bonds_accepted": 0, "angle_from_the_leaving_atom": 93}, {"atoms": "Ge2–Cl4", "group": "Cl", "length_ang": 2.192, "bond_order": 0.83, "charge": -0.34, "hydrogen_bonds_accepted": 0, "angle_from_the_leaving_atom": 118}, {"atoms": "Ge2–O11", "group": "O(P)", "length_ang": 1.978, "bond_order": 0.43, "charge": -0.95, "hydrogen_bonds_accepted": 0, "angle_from_the_leaving_atom": 89}], "imaginary_modes_counted_as_real_per_cm": ["19i"]}, {"point": "saddle 2", "what": "Between the two ends of its descents, H18 moves from O13 to O14 and H26 moves from O14 to O5.", "unstable_mode_per_cm": "554i", "that_mode_mostly_changes": ["O14–H26", "O5–H26"], "free_energy_at_25_C_kJ_per_mol": {"ωB97M-V": 43.9, "PBE0-D3(BJ)": 41.3, "r²SCAN-D4": 34.3, "LC-ωPBE-D3(BJ)": 43.7, "ωB97M-V in C-PCM": 46.4}, "energy_without_thermal_terms_by_ωB97M-V_kJ_per_mol": -21.9, "centre": "Ge2", "centre's_charge": 1.28, "centre's_neighbours": [{"atoms": "Ge2–O5", "group": "OH(Ge), which leaves", "length_ang": 1.829, "bond_order": 0.65, "charge": -0.8, "hydrogen_bonds_accepted": 0}, {"atoms": "Ge2–Cl1", "group": "Cl", "length_ang": 2.201, "bond_order": 0.81, "charge": -0.34, "hydrogen_bonds_accepted": 0, "angle_from_the_leaving_atom": 120}, {"atoms": "Ge2–Cl3", "group": "Cl", "length_ang": 2.198, "bond_order": 0.82, "charge": -0.33, "hydrogen_bonds_accepted": 0, "angle_from_the_leaving_atom": 120}, {"atoms": "Ge2–Cl4", "group": "Cl", "length_ang": 2.312, "bond_order": 0.65, "charge": -0.43, "hydrogen_bonds_accepted": 0, "angle_from_the_leaving_atom": 90}, {"atoms": "Ge2–O7", "group": "O(P)", "length_ang": 1.897, "bond_order": 0.51, "charge": -0.96, "hydrogen_bonds_accepted": 0, "angle_from_the_leaving_atom": 85}], "other_changing_bonds": [{"atoms": "O5–H26", "length_ang": 1.189, "bond_order": 0.43}, {"atoms": "O13–H18", "length_ang": 1.554, "bond_order": 0.18}, {"atoms": "O14–H18", "length_ang": 1.025, "bond_order": 0.65}, {"atoms": "O14–H26", "length_ang": 1.231, "bond_order": 0.4}]}, {"point": "intermediate 2", "what": "an adduct", "molecules": "Ge₂H₆PO₅Cl₃ + 3 H₂O", "free_energy_at_25_C_kJ_per_mol": {"ωB97M-V": 42.1, "PBE0-D3(BJ)": 43.9, "r²SCAN-D4": 41.7, "LC-ωPBE-D3(BJ)": 43.4, "ωB97M-V in C-PCM": 48.5}, "energy_without_thermal_terms_by_ωB97M-V_kJ_per_mol": -31.7, "centre": "Ge2", "centre's_charge": 1.27, "centre's_neighbours": [{"atoms": "Ge2–O5", "group": "OH(Ge), which leaves", "length_ang": 1.975, "bond_order": 0.44, "charge": -0.77, "hydrogen_bonds_accepted": 0}, {"atoms": "Ge2–Cl1", "group": "Cl", "length_ang": 2.2, "bond_order": 0.81, "charge": -0.32, "hydrogen_bonds_accepted": 0, "angle_from_the_leaving_atom": 87}, {"atoms": "Ge2–Cl3", "group": "Cl", "length_ang": 2.183, "bond_order": 0.84, "charge": -0.32, "hydrogen_bonds_accepted": 0, "angle_from_the_leaving_atom": 90}, {"atoms": "Ge2–Cl4", "group": "Cl", "length_ang": 2.277, "bond_order": 0.7, "charge": -0.42, "hydrogen_bonds_accepted": 0, "angle_from_the_leaving_atom": 174}, {"atoms": "Ge2–O11", "group": "O(P)", "length_ang": 1.812, "bond_order": 0.64, "charge": -0.94, "hydrogen_bonds_accepted": 0, "angle_from_the_leaving_atom": 85}]}, {"point": "saddle 3", "what": "Between the two ends of its descents, Ge2–O5 breaks.", "unstable_mode_per_cm": "59i", "that_mode_mostly_changes": ["Ge2–O5"], "free_energy_at_25_C_kJ_per_mol": {"ωB97M-V": 57.8, "PBE0-D3(BJ)": 57.4, "r²SCAN-D4": 54.6, "LC-ωPBE-D3(BJ)": 58.9, "ωB97M-V in C-PCM": 56.1}, "energy_without_thermal_terms_by_ωB97M-V_kJ_per_mol": -16.2, "centre": "Ge2", "centre's_charge": 1.25, "centre's_neighbours": [{"atoms": "Ge2–O5", "group": "OH(Ge), which leaves", "length_ang": 2.689, "bond_order": 0.11, "charge": -0.81, "hydrogen_bonds_accepted": 1}, {"atoms": "Ge2–Cl1", "group": "Cl", "length_ang": 2.149, "bond_order": 0.89, "charge": -0.26, "hydrogen_bonds_accepted": 0, "angle_from_the_leaving_atom": 77}, {"atoms": "Ge2–Cl3", "group": "Cl", "length_ang": 2.143, "bond_order": 0.91, "charge": -0.26, "hydrogen_bonds_accepted": 0, "angle_from_the_leaving_atom": 79}, {"atoms": "Ge2–Cl4", "group": "Cl", "length_ang": 2.179, "bond_order": 0.84, "charge": -0.32, "hydrogen_bonds_accepted": 0, "angle_from_the_leaving_atom": 178}, {"atoms": "Ge2–O11", "group": "O(P)", "length_ang": 1.774, "bond_order": 0.71, "charge": -0.92, "hydrogen_bonds_accepted": 0, "angle_from_the_leaving_atom": 75}]}, {"point": "the products' complex", "molecules": "GeH₃PO₅Cl₃⁻ + GeH₅O⁺ + 2 H₂O", "free_energy_at_25_C_kJ_per_mol": {"ωB97M-V": 31.1, "PBE0-D3(BJ)": 27.6, "r²SCAN-D4": 24.1, "LC-ωPBE-D3(BJ)": 32.3, "ωB97M-V in C-PCM": 32.0}, "energy_without_thermal_terms_by_ωB97M-V_kJ_per_mol": -35.0, "centre": "Ge2", "centre's_charge": 1.29, "centre's_neighbours": [{"atoms": "Ge2–O5", "group": "OH₂(Ge), which leaves", "length_ang": 5.115, "bond_order": 0, "charge": -0.7, "hydrogen_bonds_accepted": 0}, {"atoms": "Ge2–Cl1", "group": "Cl", "length_ang": 2.19, "bond_order": 0.83, "charge": -0.33, "hydrogen_bonds_accepted": 0}, {"atoms": "Ge2–Cl3", "group": "Cl", "length_ang": 2.321, "bond_order": 0.65, "charge": -0.47, "hydrogen_bonds_accepted": 0}, {"atoms": "Ge2–Cl4", "group": "Cl", "length_ang": 2.209, "bond_order": 0.8, "charge": -0.33, "hydrogen_bonds_accepted": 1}, {"atoms": "Ge2–O11", "group": "O(P)", "length_ang": 1.915, "bond_order": 0.49, "charge": -0.96, "hydrogen_bonds_accepted": 0}, {"atoms": "Ge2–O13", "group": "OH", "length_ang": 1.817, "bond_order": 0.69, "charge": -0.79, "hydrogen_bonds_accepted": 2}], "imaginary_modes_counted_as_real_per_cm": ["2i"]}], "barrier": {"at_25_C_kJ_per_mol": {"ωB97M-V": 57.8, "PBE0-D3(BJ)": 57.4, "r²SCAN-D4": 54.6, "LC-ωPBE-D3(BJ)": 58.9, "ωB97M-V in C-PCM": 56.1}, "range_over_the_methods_kJ_per_mol": 4.3, "that_range_as_percent_of_ωB97M-V's_barrier": 7, "by_ωB97M-V_it_runs": "from the separate reactants to saddle 3", "its_parts_by_ωB97M-V_kJ_per_mol": {"energy_in_a_vacuum": -44.0, "the_continuum": 27.8, "zero_point_energy": 9.3, "thermal_enthalpy": -3.1, "minus_T_times_entropy": 67.8}, "the_same_rise_by_the_structures'_B3LYP-D4_kJ_per_mol": 52.1}, "rates": [{"celsius": 25, "barrier_by_ωB97M-V_kJ_per_mol": 57.8, "log10_of_the_rate_per_second_with_1_mol_per_L_of_etchant": {"ωB97M-V": 2.7, "PBE0-D3(BJ)": 2.7, "r²SCAN-D4": 3.2, "LC-ωPBE-D3(BJ)": 2.5, "ωB97M-V in C-PCM": 3.0}, "log10_of_the_dilute_rate_constant_from_the_separate_reactants_by_ωB97M-V_L_per_mol_s": 2.7}, {"celsius": 80, "barrier_by_ωB97M-V_kJ_per_mol": 70.4, "log10_of_the_rate_per_second_with_1_mol_per_L_of_etchant": {"ωB97M-V": 2.4, "PBE0-D3(BJ)": 2.5, "r²SCAN-D4": 2.9, "LC-ωPBE-D3(BJ)": 2.3, "ωB97M-V in C-PCM": 2.7}}, {"celsius": 160, "barrier_by_ωB97M-V_kJ_per_mol": 88.7, "log10_of_the_rate_per_second_with_1_mol_per_L_of_etchant": {"ωB97M-V": 2.3, "PBE0-D3(BJ)": 2.3, "r²SCAN-D4": 2.7, "LC-ωPBE-D3(BJ)": 2.1, "ωB97M-V in C-PCM": 2.5}}], "other_minima": [{"point": "intermediate 3", "what": "an adduct", "molecules": "Ge₂H₈PO₆Cl₃ + 2 H₂O", "free_energy_at_25_C_kJ_per_mol": {"ωB97M-V": 21.8, "PBE0-D3(BJ)": 31.3, "r²SCAN-D4": 21.2, "LC-ωPBE-D3(BJ)": 27.9, "ωB97M-V in C-PCM": 20.0}, "energy_without_thermal_terms_by_ωB97M-V_kJ_per_mol": -61.4, "centre": "Ge2", "centre's_charge": 1.28, "centre's_neighbours": [{"atoms": "Ge2–O5", "group": "OH(Ge), which leaves", "length_ang": 1.96, "bond_order": 0.45, "charge": -0.76, "hydrogen_bonds_accepted": 0}, {"atoms": "Ge2–Cl1", "group": "Cl", "length_ang": 2.284, "bond_order": 0.68, "charge": -0.42, "hydrogen_bonds_accepted": 0, "angle_from_the_leaving_atom": 88}, {"atoms": "Ge2–Cl3", "group": "Cl", "length_ang": 2.272, "bond_order": 0.7, "charge": -0.43, "hydrogen_bonds_accepted": 0, "angle_from_the_leaving_atom": 91}, {"atoms": "Ge2–Cl4", "group": "Cl", "length_ang": 2.27, "bond_order": 0.71, "charge": -0.42, "hydrogen_bonds_accepted": 0, "angle_from_the_leaving_atom": 173}, {"atoms": "Ge2–O11", "group": "O(P)", "length_ang": 1.924, "bond_order": 0.49, "charge": -0.95, "hydrogen_bonds_accepted": 0, "angle_from_the_leaving_atom": 87}, {"atoms": "Ge2–O13", "group": "OH₂", "length_ang": 2.006, "bond_order": 0.42, "charge": -0.68, "hydrogen_bonds_accepted": 0, "angle_from_the_leaving_atom": 86}]}], "net_reaction": {"about": "That bond's reaction with the neutral reagent, between separate molecules in the continuum with no explicit water, each at 1 mol/L but for water, which is pure. Against eight measured equilibria, ωB97M-V's net reactions are 28 kJ/mol (109%) too favourable for the four in which HF replaces a borate's OH, and 6 (47%) off on average for the rest.", "smiles": "O=P(O)(O)O + [Cl][Ge]([Cl])([Cl])[O][GeH3] >> O=P(O)(O)[O][Ge]([Cl])([Cl])[Cl] + [OH][GeH3]", "free_energy_at_25_C_kJ_per_mol": {"ωB97M-V": 23.9, "PBE0-D3(BJ)": 23.9, "r²SCAN-D4": 24.6, "LC-ωPBE-D3(BJ)": 22.0, "CCSD(T)": 26.0, "ωB97M-V in C-PCM": 21.9}, "energy_without_thermal_terms_by_ωB97M-V_kJ_per_mol": 20.0}, "other_saddles_or_held_points": {"about": "These are the structures' own B3LYP-D4 energies, with no thermal terms, above the reactants' complex. None is on the paths above.", "list": [{"between": ["intermediate 3", "an adduct"], "is_a_saddle": true, "energy_kJ_per_mol": 10.5, "changing_bonds_ang": ["O–H 1.28", "O–H 1.14"]}, {"between": ["intermediate 3", "an adduct"], "is_a_saddle": true, "energy_kJ_per_mol": 15.1, "changing_bonds_ang": ["O–H 1.16", "O–H 1.26"]}, {"between": ["intermediate 3", "intermediate 2"], "is_a_saddle": true, "energy_kJ_per_mol": 23.1, "changing_bonds_ang": ["Ge–O 3.31"]}, {"between": ["intermediate 1", "an adduct"], "is_a_saddle": true, "energy_kJ_per_mol": 26.1, "changing_bonds_ang": ["Ge–O 3.03"]}, {"between": ["the products' complex", "an adduct"], "is_a_saddle": true, "energy_kJ_per_mol": 41.5, "changing_bonds_ang": ["Ge–O 2.87"]}, {"between": ["the products' complex", "intermediate 3"], "is_a_saddle": true, "energy_kJ_per_mol": 42.0, "changing_bonds_ang": ["Ge–O 3.12"]}]}, "starts_in_the_search": 10004, "series": ["Ge–OGeH₃, with OH or Cl on the centre, in which what changes is the number of Cl groups on the centre", "GeCl₃–OGeH₃ with each etchant"], "structures_ang": {"the separate cluster": ["Cl 2.172 -1.576 -2.072", "Ge 1.094 -0.013 -1.060", "Cl 0.075 1.172 -2.548", "Cl 2.530 1.259 -0.071", "O -0.002 -0.765 0.053", "Ge -1.266 -0.111 1.235", "H -1.821 -1.402 1.841", "H -0.504 0.769 2.233", "H -2.279 0.668 0.389"], "the reactants' complex": ["Cl -2.887 -3.529 -0.334", "Ge -2.430 -1.786 0.844", "Cl -3.254 -0.065 -0.131", "Cl -3.347 -2.006 2.778", "O -0.697 -1.568 0.989", "Ge 0.560 -2.603 1.920", "O 1.237 2.982 -1.548", "P -0.331 2.821 -1.654", "O -0.616 1.436 -2.354", "O -0.932 3.929 -2.423", "O -0.904 2.758 -0.193", "O 0.226 1.126 1.454", "O 2.380 0.958 -0.314", "O 0.544 -0.729 -1.394", "H 1.862 -1.916 1.511", "H 0.388 -4.027 1.384", "H 0.190 -2.447 3.397", "H 0.082 -1.093 -0.607", "H 1.942 0.198 -0.766", "H -0.156 0.232 1.343", "H -0.479 2.088 0.454", "H -0.193 0.609 -1.964", "H 3.335 0.798 -0.343", "H 1.118 1.059 1.051", "H 1.735 2.238 -1.081", "H 0.627 -1.463 -2.022"], "saddle 1": ["Cl 0.906 3.402 3.173", "Ge 0.909 1.856 1.578", "Cl 2.987 1.915 1.002", "Cl -0.486 2.779 0.207", "O 0.415 0.443 2.500", "Ge -0.977 0.297 3.718", "O -0.918 -1.603 0.030", "P 0.617 -1.294 -0.013", "O 1.194 -1.812 1.354", "O 1.306 -2.245 -1.038", "O 0.894 0.162 -0.248", "O -0.080 0.790 -2.744", "O -2.354 -0.239 -1.615", "O 0.775 -1.691 -3.483", "H -2.060 1.270 3.242", "H -1.357 -1.179 3.584", "H -0.381 0.664 5.081", "H -1.508 -1.050 -0.602", "H 1.028 -1.109 2.038", "H 1.113 -2.053 -2.032", "H 0.364 0.774 -1.864", "H 0.104 1.657 -3.137", "H -1.666 0.257 -2.121", "H -2.885 0.438 -1.167", "H 1.565 -1.682 -4.046", "H 0.496 -0.745 -3.399"], "intermediate 1": ["Cl -0.064 1.467 -2.351", "Ge -1.066 1.731 -0.405", "Cl -3.033 2.408 -1.441", "Cl -0.812 3.657 0.611", "O -1.878 0.423 0.481", "Ge -3.035 -0.855 -0.153", "O 2.766 -0.028 1.000", "P 1.215 -0.077 1.048", "O 0.875 -0.235 2.545", "O 0.696 -1.364 0.330", "O 0.642 1.190 0.433", "O 3.673 -0.153 -1.379", "O -1.472 0.457 3.144", "O 1.470 -1.680 -2.147", "H -2.692 -1.080 -1.630", "H -2.706 -2.062 0.735", "H -4.458 -0.329 0.064", "H 3.177 -0.041 0.050", "H -0.078 0.068 2.850", "H 0.951 -1.489 -0.641", "H 3.678 0.715 -1.814", "H 2.950 -0.660 -1.816", "H -1.785 0.522 2.205", "H -1.516 1.360 3.497", "H 1.645 -2.603 -2.396", "H 0.857 -1.341 -2.819"], "saddle 2": ["Cl -1.950 2.852 -0.597", "Ge -1.667 0.685 -0.858", "Cl -3.128 -0.712 0.005", "Cl -2.797 0.712 -2.876", "O -0.169 0.054 -1.696", "Ge 0.415 0.224 -3.477", "O -0.595 0.633 0.706", "P -0.671 0.653 2.248", "O -1.033 -0.784 2.750", "O -1.967 1.447 2.718", "O 0.580 1.219 2.830", "O -0.046 -2.687 1.324", "O 2.704 0.559 1.273", "O 1.510 -1.049 -0.350", "H -0.344 -0.825 -4.287", "H 1.899 -0.100 -3.286", "H 0.139 1.675 -3.865", "H 2.011 -0.397 0.262", "H 0.528 -2.217 0.679", "H -1.852 2.412 2.767", "H -0.733 -3.115 0.788", "H -0.660 -1.553 2.188", "H 3.034 1.357 0.832", "H 1.978 0.868 1.875", "H 2.164 -1.452 -0.946", "H 0.652 -0.460 -1.008"], "intermediate 2": ["Cl -2.696 -1.835 0.327", "Ge -2.262 0.165 1.133", "Cl -2.308 0.407 3.302", "Cl -4.403 0.869 0.807", "O -0.372 -0.400 1.231", "Ge 0.439 -1.992 1.803", "O 0.068 2.599 -1.268", "P -1.408 2.050 -1.237", "O -1.486 0.750 -2.108", "O -2.376 3.061 -1.706", "O -1.605 1.615 0.267", "O 1.516 1.245 0.435", "O 2.781 -0.651 -0.972", "O 0.244 -1.143 -2.002", "H 1.784 -1.497 2.335", "H 0.541 -2.869 0.555", "H -0.520 -2.520 2.868", "H 1.145 -0.958 -1.648", "H 3.473 -0.417 -1.612", "H 2.045 1.708 1.103", "H 0.301 0.305 0.971", "H -0.761 0.034 -2.005", "H 3.141 -1.395 -0.462", "H 2.119 0.608 -0.030", "H 0.697 2.127 -0.636", "H -0.095 -1.866 -1.450"], "saddle 3": ["Cl -2.634 -1.876 -0.010", "Ge -2.361 0.142 0.677", "Cl -1.979 0.426 2.766", "Cl -4.353 0.990 0.427", "O 0.090 -0.938 0.915", "Ge 0.437 -2.440 1.921", "O 0.093 2.473 -1.867", "P -1.239 1.665 -1.808", "O -1.094 0.337 -2.631", "O -2.400 2.457 -2.252", "O -1.307 1.206 -0.275", "O 1.743 1.165 1.536", "O 2.192 1.209 -1.197", "O 0.769 -1.150 -1.652", "H -0.744 -2.610 2.884", "H 1.763 -2.175 2.645", "H 0.522 -3.577 0.896", "H 0.511 -1.184 -0.688", "H 2.147 1.212 -0.212", "H 1.296 1.960 1.869", "H 0.668 -0.186 1.190", "H -0.366 -0.303 -2.310", "H 1.928 0.297 -1.447", "H 2.457 0.988 2.169", "H 0.965 1.975 -1.598", "H 0.896 -2.063 -1.948"], "the products' complex": ["Cl 0.480 -2.518 -2.766", "Ge 1.274 -2.131 -0.761", "Cl 1.279 -4.385 -0.205", "Cl 3.473 -2.022 -0.579", "O -2.730 1.025 -0.347", "Ge -3.172 1.911 1.266", "O -0.452 1.657 -1.220", "P 0.738 1.069 -0.527", "O 0.461 0.803 1.012", "O 1.899 2.117 -0.579", "O 1.232 -0.255 -1.143", "O -2.525 -1.504 -0.124", "O 0.159 -1.800 0.635", "O 4.151 1.205 0.340", "H -4.699 1.896 1.247", "H -2.532 3.281 1.058", "H -2.542 1.060 2.369", "H -2.696 -0.005 -0.277", "H 4.125 0.259 0.110", "H 2.795 1.793 -0.226", "H -2.633 -1.961 -0.972", "H 0.264 -0.157 1.172", "H -1.807 1.306 -0.729", "H -1.583 -1.641 0.127", "H 0.113 -2.558 1.244", "H 4.929 1.553 -0.125"], "intermediate 3": ["Cl -1.070 2.346 2.434", "Ge 0.471 1.079 1.321", "Cl 1.602 0.512 3.207", "Cl 1.795 2.845 0.791", "O -0.727 -0.456 1.533", "Ge -2.229 -0.816 2.596", "O 0.133 -2.010 -0.380", "P 1.446 -1.321 -0.591", "O 2.592 -2.356 -0.247", "O 1.731 -0.913 -2.081", "O 1.618 -0.067 0.284", "O 0.967 1.562 -2.592", "O -0.552 1.446 -0.366", "O -2.063 -0.501 -1.247", "H -3.362 0.037 2.029", "H -1.800 -0.458 4.016", "H -2.395 -2.317 2.344", "H -0.507 -1.188 0.880", "H -1.199 0.721 -0.659", "H 1.447 0.020 -2.329", "H 1.699 2.200 -2.644", "H 3.502 -2.043 -0.397", "H -1.382 -1.200 -1.138", "H 0.449 1.693 -3.403", "H 0.033 1.600 -1.157", "H -2.197 -0.417 -2.203"]}, "run_times": ["search by a learned potential (OrbMol-v2) plus a model of solvation (26 atoms): 706 s on 32 vCPUs (Intel Xeon).", "convergence of saddles, with the descents to their ends, by B3LYP-D4 in C-PCM water, in PySCF, 9 runs (26 atoms): 727 to 2,061 s each on 16 vCPUs (AMD EPYC, Intel Xeon).", "relaxation of the lowest candidates by B3LYP-D4 in C-PCM water, in PySCF, 5 runs (26 atoms): 798 to 1,535 s each on 16 vCPUs (AMD EPYC, Intel Xeon).", "vibrations by B3LYP-D4 in C-PCM water, in PySCF, 8 runs (26 atoms): 777 to 1,326 s each on 32 vCPUs (AMD EPYC, Intel Xeon).", "def2-TZVPD single points in PySCF, in four functionals in SMD water, and in ωB97M-V also in C-PCM and a vacuum, 11 runs (26 atoms): 771 to 1,051 s each on 8 vCPUs (AMD EPYC).", "search by a learned potential (OrbMol-v2) plus a model of solvation, 3 runs (6 to 9 atoms): 14 to 203 s each on 4 vCPUs (AMD EPYC).", "relaxation of the lowest candidates by B3LYP-D4 in C-PCM water, in PySCF, 4 runs (6 to 17 atoms): 22 to 278 s each on 4 vCPUs (AMD EPYC).", "vibrations by B3LYP-D4 in C-PCM water, in PySCF, 3 runs (9 to 17 atoms): 152 to 254 s each on 16 vCPUs (AMD EPYC, Intel Xeon).", "search by a learned potential (OrbMol-v2) plus a model of solvation, 2 runs (11 to 17 atoms): 94 to 428 s each on 16 vCPUs (AMD EPYC, Intel Xeon).", "vibrations by B3LYP-D4 in C-PCM water, in PySCF, 2 runs (6 to 8 atoms): 29 to 79 s each on 4 vCPUs (AMD EPYC).", "relaxation of the lowest candidates by B3LYP-D4 in C-PCM water, in PySCF (11 atoms): 272 s on 8 vCPUs (AMD EPYC).", "def2-TZVPD single points in PySCF, in four functionals in SMD water, and in ωB97M-V also in C-PCM and a vacuum, 5 runs (6 to 17 atoms): 35 to 304 s each on 4 vCPUs (AMD EPYC)."]}